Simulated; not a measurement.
{"formula": "Li3RuO4", "space_group": "P2/c", "property": "phonon spectrum", "method": {"name": "harmonic phonons by finite displacements in r²SCAN", "program": "The DFT code for the forces and phonopy 4.13 for the dynamical matrices, with our own scripts for the force constants, their interpolation and the sums", "known_error": "In our tests of r²SCAN on magnetic insulators, mostly with a U, the highest optical frequency at Γ, without any longitudinal shift, was typically 1% from the measured one and at worst 35% (17 crystals), and the entropy, which lacks the spins' part, up to 22% too low (4). Those tests had phonopy's usual interpolation, and not this one, which hasn't been tested against measurement. It's least sure for the softest sound waves, which it can make too stiff or too soft, and so for the displacements, above all in layers, chains or molecules."}, "notes": ["The force constants are from frozen waves at 8 distinct wavevectors, on a superlattice that is at least 10 Å across.", "The LO–TO splitting is from Born charges and ε∞ found by perturbation theory with PBEsol+U, on the crystal as relaxed in PBEsol+U, with a U of 3.5 eV on Ru, so the longitudinal modes and the highest frequency are less sure than the rest.", "The optical frequencies at Γ are without the shift of the longitudinal modes.", "The sums over the modes are given whether or not the crystal survives to each temperature, and leave out anharmonicity, thermal expansion and the spins' part.", "An instability between the calculated wavevectors could be missed, as could a weak one to a uniform strain.", "The Debye temperature is that of a Debye spectrum with the same mean frequency, and can lie far from the usual one, which rests on the sound waves.", "Wavevectors q are in the reciprocal axes of the conventional cell.", "The remaining notes are on the crystal's structure and ground state.", "r²SCAN can choose the wrong magnetic order, or give one to a crystal that really has none."], "caution": "The crystal's structure or ground state is in some doubt; see the notes after the results.", "structure": {"cell": {"a": 5.085, "b": 5.857, "c": 5.077, "beta": 110.24}, "sites": [["Li", "2e", 0, 0.1051, 0.25], ["Li", "2e", 0, 0.6345, 0.25], ["Li", "2f", 0.5, 0.879, 0.25], ["Ru", "2f", 0.5, 0.3553, 0.25], ["O", "4g", 0.2574, 0.1377, 0.0198], ["O", "4g", 0.2748, 0.3893, 0.4939]], "relaxed_in": "r²SCAN", "starting_structure": "a measured one from the Crystallography Open Database"}, "values": {"has_imaginary_modes": false, "highest_frequency_cm-1": 763, "optical_frequencies_at_gamma_cm-1": [151, 172, 200, 216, 222, 227, 241, 246, 254, 257, 272, 284, 285, 296, 296, 299, 329, 338, 338, 339, 360, 364, 390, 398, 399, 401, 405, 415, 418, 425, 431, 434, 439, 453, 471, 497, 518, 519, 558, 576, 593, 679, 682, 685, 742], "highest_longitudinal_frequency_at_gamma_cm-1": 745, "frequencies_at_zone_boundary_cm-1": {"q = (0, 1/2, 0)": [82, 98, 109, 141, 169, 177, 198, 208, 228, 260, 270, 271, 283, 284, 287, 292, 296, 305, 312, 335, 340, 352, 356, 360, 362, 380, 400, 404, 406, 411, 415, 416, 428, 430, 431, 453, 458, 493, 497, 500, 540, 576, 582, 642, 658, 665, 743, 763], "q = (1/2, 0, 0)": [84, 85, 153, 160, 166, 190, 205, 232, 241, 247, 247, 270, 283, 284, 289, 292, 294, 304, 320, 343, 345, 347, 354, 360, 370, 378, 382, 383, 385, 391, 406, 409, 421, 424, 441, 461, 472, 487, 505, 535, 556, 576, 597, 605, 660, 683, 717, 763], "q = (1/2, 1/2, 0)": [107, 134, 143, 161, 181, 204, 210, 224, 227, 237, 261, 262, 277, 279, 279, 304, 306, 312, 314, 329, 348, 350, 352, 358, 364, 381, 387, 389, 393, 401, 402, 413, 415, 423, 439, 460, 471, 471, 509, 522, 548, 556, 584, 635, 679, 686, 722, 733], "q = (0, 0, 1/2)": [110, 110, 137, 137, 191, 191, 219, 219, 235, 235, 258, 258, 270, 270, 298, 298, 303, 303, 319, 319, 347, 347, 362, 362, 364, 364, 389, 389, 399, 399, 405, 405, 431, 431, 444, 444, 468, 468, 516, 516, 569, 569, 596, 596, 696, 696, 731, 731], "q = (1/2, 1/2, 1/2)": [115, 115, 142, 142, 208, 208, 216, 216, 227, 227, 248, 248, 273, 273, 288, 288, 305, 305, 315, 315, 338, 338, 348, 348, 377, 377, 390, 390, 398, 398, 409, 409, 420, 420, 436, 436, 468, 468, 517, 517, 573, 573, 643, 643, 652, 652, 729, 729], "q = (0, 1/2, 1/2)": [123, 123, 148, 148, 200, 200, 218, 218, 241, 241, 250, 250, 274, 274, 285, 285, 306, 306, 330, 330, 344, 344, 355, 355, 380, 380, 382, 382, 398, 398, 410, 410, 425, 425, 432, 432, 480, 480, 504, 504, 578, 578, 596, 596, 684, 684, 723, 723], "q = (1/2, 0, 1/2)": [136, 136, 142, 142, 183, 183, 210, 210, 231, 231, 239, 239, 260, 260, 277, 277, 284, 284, 305, 305, 335, 335, 352, 352, 375, 375, 388, 388, 401, 401, 413, 413, 432, 432, 445, 445, 479, 479, 502, 502, 580, 580, 639, 639, 662, 662, 723, 723]}, "dispersion_cm-1": {"(ζ, 0, 0)": {"ζ = 0": [0, 0, 0, 151, 173, 216, 221, 222, 227, 241, 246, 257, 258, 272, 285, 285, 296, 299, 303, 329, 338, 339, 353, 360, 365, 390, 398, 399, 401, 413, 415, 425, 431, 434, 439, 450, 471, 497, 517, 519, 558, 572, 576, 593, 682, 685, 737, 742], "ζ = 1/4*": [55, 56, 108, 162, 170, 206, 212, 229, 236, 239, 244, 268, 269, 275, 283, 285, 299, 302, 312, 338, 347, 348, 350, 356, 366, 381, 383, 394, 400, 404, 410, 422, 423, 428, 440, 454, 475, 485, 523, 530, 544, 563, 593, 602, 672, 684, 723, 756], "ζ = 1/2": [84, 85, 153, 160, 166, 190, 205, 232, 241, 247, 247, 270, 283, 284, 289, 292, 294, 304, 320, 343, 345, 347, 354, 360, 370, 378, 382, 383, 385, 391, 406, 409, 421, 424, 441, 461, 472, 487, 505, 535, 556, 576, 597, 605, 660, 683, 717, 763]}, "(0, ζ, 0)": {"ζ = 0": [0, 0, 0, 151, 172, 200, 216, 227, 241, 246, 253, 254, 257, 272, 284, 285, 296, 296, 300, 338, 338, 339, 360, 364, 366, 390, 399, 401, 405, 415, 418, 420, 425, 431, 439, 453, 471, 476, 497, 518, 538, 558, 576, 640, 679, 682, 742, 745], "ζ = 1/4*": [46, 61, 92, 137, 171, 191, 215, 215, 228, 257, 259, 268, 270, 275, 283, 292, 297, 298, 305, 336, 342, 349, 357, 363, 365, 381, 397, 405, 407, 410, 415, 420, 428, 430, 434, 450, 466, 480, 498, 522, 529, 566, 580, 641, 669, 674, 741, 756], "ζ = 1/2": [82, 98, 109, 141, 169, 177, 198, 208, 228, 260, 270, 271, 283, 284, 287, 292, 296, 305, 312, 335, 340, 352, 356, 360, 362, 380, 400, 404, 406, 411, 415, 416, 428, 430, 431, 453, 458, 493, 497, 500, 540, 576, 582, 642, 658, 665, 743, 763]}, "(0, 0, ζ)": {"ζ = 0": [0, 0, 0, 151, 188, 200, 216, 222, 227, 241, 246, 257, 258, 272, 285, 289, 296, 299, 323, 329, 338, 339, 355, 360, 386, 390, 398, 399, 401, 406, 415, 425, 431, 433, 434, 439, 471, 473, 497, 519, 558, 576, 593, 630, 682, 685, 726, 742], "ζ = 1/4*": [62, 68, 119, 147, 190, 198, 212, 215, 228, 242, 242, 264, 270, 277, 287, 290, 297, 300, 321, 325, 333, 353, 359, 360, 375, 385, 390, 394, 403, 405, 407, 415, 425, 434, 436, 443, 464, 477, 497, 524, 558, 576, 595, 615, 676, 708, 719, 740], "ζ = 1/2": [110, 110, 137, 137, 191, 191, 219, 219, 235, 235, 258, 258, 270, 270, 298, 298, 303, 303, 319, 319, 347, 347, 362, 362, 364, 364, 389, 389, 399, 399, 405, 405, 431, 431, 444, 444, 468, 468, 516, 516, 569, 569, 596, 596, 696, 696, 731, 731]}}, "density_of_states": {"bin_width_cm-1": 40, "percent_of_modes": [0, 1, 3, 5, 3, 8, 9, 11, 9, 12, 12, 5, 4, 3, 4, 2, 3, 3, 3, 0]}, "mean_frequency_cm-1": 377, "mean_frequency_by_element_cm-1": {"Li": 341, "Ru": 259, "O": 432}, "debye_temperature_of_the_mean_frequency_K": 722, "widest_gap_cm-1": 0, "zero_point_energy_meV_per_atom": 70.0, "vibrational_free_energy_meV_per_atom": {"50 K": 70, "100 K": 69, "200 K": 63, "298 K": 50, "600 K": -25, "1000 K": -181}, "vibrational_entropy_J_per_K_mol_atoms": {"50 K": 0.4, "100 K": 2.6, "200 K": 9.4, "298 K": 16.1, "600 K": 31.0, "1000 K": 43.1}, "isochoric_heat_capacity_J_per_K_mol_atoms": {"50 K": 1.2, "100 K": 5.7, "200 K": 14.3, "298 K": 18.8, "600 K": 23.1, "1000 K": 24.2}, "isochoric_specific_heat_at_298_K_J_per_g_K": 0.809, "mean_on_site_force_constant_N_per_m": {"Li": 52, "Ru": 594, "O": 200}, "rms_displacement_along_one_axis_at_298_K_Å": {"Li": 0.122, "Ru": 0.059, "O": 0.076}, "rms_displacement_along_one_axis_at_0_K_Å": {"Li": 0.089, "Ru": 0.031, "O": 0.054}, "rms_displacement_by_axis_at_298_K_Å": {"Li": {"a": 0.124, "b": 0.118, "c": 0.128}, "Ru": {"a": 0.062, "b": 0.058, "c": 0.056}, "O": {"a": 0.078, "b": 0.076, "c": 0.076}}}, "ground_state": {"method": "r²SCAN", "program": "dft", "energy_above_hull_meV_per_atom": 0, "magnetic_order": "antiferromagnetic"}, "notes_on_the_results": {"notes": ["For the interpolation, each force constant, apart from the dipoles' part, which is summed by Ewald's method, is shared among its pair's periodic images, with weights that fall as the seventh power of their distance, and the shares are then adjusted to meet Born and Huang's conditions of rotational invariance and zero stress. That leaves the modes at the superlattice's own wavevectors as they were calculated.", "The zone's boundary is listed only where a wave doubles the cell. The softest mode there has 63% of its kinetic energy on Ru and 32% on O.", "The spectrum has no gap wider than 6 cm⁻¹.", "The forces are those of its calculated antiferromagnetic order at 0 K.", "The dispersion's lines are in the reciprocal axes of the conventional cell, and run from Γ up to the wave that doubles the primitive cell. A point with * is interpolated, which is least sure for the lowest branches, and can make a real mode imaginary, or an imaginary one real. At ζ = 0 the longitudinal modes have their shift for that direction.", "The remaining notes are on the crystal's structure and ground state.", "Without a U, the gap in r²SCAN of a compound with moments on an open d shell can be several times too narrow.", "The ground state leaves out spin–orbit coupling, which is strong on Ru, and can change or remove the moments, and with them the order and any gap."]}, "run_times": {"this_property": ["r²SCAN single point, 117 runs (spin-polarised): from 14 s (32 atoms, 96 k-points) to 61 s (64 atoms, 48 k-points) on 16 vCPUs, summing to 65 min.", "PBEsol+U single point (32 atoms, 36 k-points, spin-polarised): 12 s on 4 vCPUs (AMD EPYC).", "PBEsol+U single point (32 atoms, 144 k-points, spin-polarised): 19 s on 16 vCPUs (AMD EPYC).", "PBEsol+U relaxation (32 atoms, 36 k-points, spin-polarised, 7 steps): 13 s on 16 vCPUs (AMD EPYC).", "PBEsol+U single point with band energies, 3 runs (32 atoms, 144 k-points, spin-polarised): from 17 s (bands at 17 k-points) to 26 s (bands at 70 k-points) on 16 vCPUs (AMD EPYC), summing to 65 s.", "PBEsol+U DFPT permittivity and Born charges with their ground state (32 atoms, 60 k-points, further k-points of its own for the field's response, spin-polarised): 53 s on 16 vCPUs (AMD EPYC).", "phonopy, phonon spectrum and thermal properties from given force constants (16 atoms): 7 s on 4 vCPUs (AMD EPYC).", "phonopy, phonon spectrum and thermal properties from given force constants (16 atoms): 55 s on 1 vCPU (Intel Xeon).", "phonopy, phonon density of states from given force constants (16 atoms): 20 s on 1 vCPU (Intel Xeon).", "phonopy, phonon dispersion from given force constants (16 atoms): 1 s on 1 vCPU (Intel Xeon).", "Together these used 18 vCPU-hours."]}}